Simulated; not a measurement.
{"series": "Mg at charge 0 in amorphous films", "what_changes": "the film", "about": "These values are gathered from the members' own records, and the series may have further members that aren't given here. A pair of members is compared in the methods that have both. The methods disagree on it if two put it in opposite orders, each by more than any stated margin, and it's otherwise too close to tell if one is within that margin. Signs are counted likewise. A percentage is null where the mean size is within the margin. Agreement between methods doesn't show that they're right.", "quantities": [{"quantity": "the barrier to moving 10 Å from the lowest site, in eV", "methods_and_checks": ["Plane-wave PAW DFT, at Γ, as means over one to four periodic amorphous cells. The cells were quenched by a learned potential, or built by bond switching with an assumed chemistry and annealed by one, and then relaxed by DFT. r²SCAN found the structures. The other methods are single points at its lowest sites and its one or two highest tops, and may themselves prefer others. DD-PBE0 is PBE0 with 1/ε∞ of exact exchange. The guest is one added atom, and a charge is the whole cell's. The barriers missed their check, as singly charged ions' barriers in SiO₂ and As₂Se₃ were about a quarter too low, and most other films and charges are unchecked. Cells scatter by about 20%, and barriers over 2.8 eV are usually too high, as lower chains are missed."], "members": [{"member": "amorphous As₂Se₃", "note": "Some have doubts on their state or path.", "r²SCAN": 1.19, "r²SCAN+rVV10": 1.17, "PBEsol": 1.29, "HSE06": 1.27}, {"member": "amorphous GeSe", "note": "r²SCAN's cells give 1.20 and 0.97.", "r²SCAN": 1.09, "PBEsol": 0.99, "HSE06": 1.12, "DD-PBE0": 1.04}, {"member": "amorphous GeSe₂", "note": "Some have doubts on their state or path.", "r²SCAN": 1.61, "r²SCAN+rVV10": 1.59, "PBEsol": 1.43, "HSE06": 1.79, "DD-PBE0": 1.71}, {"member": "amorphous GeS₂", "note": "Some have doubts on their state or path.", "r²SCAN": 1.77, "r²SCAN+rVV10": 1.75, "PBEsol": 1.65, "HSE06": 1.89, "DD-PBE0": 1.89}, {"member": "amorphous Ge₂As₃Se₅", "note": "Some have doubts on their state or path.", "r²SCAN+rVV10": 1.23, "PBEsol": 0.99, "HSE06": 1.28, "DD-PBE0": 1.16}, {"member": "amorphous SiBCN with 8% H", "note": "Some have doubts on their state or path.", "r²SCAN": 3.08, "r²SCAN+rVV10": 3.1, "PBEsol": 2.96, "HSE06": 3.16, "DD-PBE0": 3.19}, {"member": "amorphous SiOCN with 11% H", "note": "Some have doubts on their state or path.", "r²SCAN": 2.23, "r²SCAN+rVV10": 2.23, "PBEsol": 2.14, "HSE06": 2.25}, {"member": "amorphous SiOₓ with x = 1.5", "note": "Some have doubts on their state or path.", "r²SCAN": 2.6, "DD-PBE0": 2.83}, {"member": "amorphous SiOₓ with x = 1.75", "note": "Some have doubts on their state or path.", "r²SCAN": 2.76, "r²SCAN+rVV10": 2.72, "PBEsol": 2.28, "DD-PBE0": 2.78}, {"member": "amorphous Si₂N₂O", "note": "Some have doubts on their state or path.", "r²SCAN": 3.21, "r²SCAN+rVV10": 3.18, "PBEsol": 2.74, "HSE06": 3.17, "DD-PBE0": 3.24}, {"member": "amorphous Si₃N₄", "note": "Some have doubts on their state or path.", "r²SCAN": 3.83, "r²SCAN+rVV10": 3.84, "HSE06": 3.79, "DD-PBE0": 3.8}, {"member": "amorphous Si₄O₅N₂", "note": "Some have doubts on their state or path.", "PBEsol": 2.47}, {"member": "amorphous silicon oxycarbide with 9% C and no H", "note": "Some have doubts on their state or path.", "r²SCAN": 2.96, "r²SCAN+rVV10": 2.94, "PBEsol": 2.72, "HSE06": 2.95, "DD-PBE0": 3.09}, {"member": "amorphous sp²-bonded BN", "note": "Some have doubts on their state or path.", "PBEsol": 2.88, "HSE06": 3.12, "DD-PBE0": 3.14}, {"member": "borophosphosilicate glass with three B and two P to 14 Si", "note": "Some have doubts on their state or path.", "r²SCAN": 2.43, "r²SCAN+rVV10": 2.43, "PBEsol": 2.31, "HSE06": 2.51, "DD-PBE0": 2.88}, {"member": "hydrogenated amorphous carbon (a-C:H) with 36% H", "note": "Some have doubts on their state or path.", "r²SCAN": 2.78, "r²SCAN+rVV10": 2.75, "PBEsol": 2.46, "HSE06": 2.75, "DD-PBE0": 2.78}, {"member": "hydrogenated amorphous silicon carbide (SiC:H) with 42% H", "note": "Some have doubts on their state or path.", "r²SCAN+rVV10": 2.43, "PBEsol": 2.14, "HSE06": 2.49, "DD-PBE0": 2.5}, {"member": "hydrogenated amorphous silicon carbonitride (SiCN:H) with 21% H", "note": "Some have doubts on their state or path.", "r²SCAN": 2.72, "r²SCAN+rVV10": 2.74, "HSE06": 2.79, "DD-PBE0": 2.78}, {"member": "hydrogenated amorphous silicon carbonitride (SiCN:H) with 39% H", "note": "Some have doubts on their state or path.", "r²SCAN": 2.82, "PBEsol": 2.42, "DD-PBE0": 2.83}, {"member": "hydrogenated amorphous silicon nitride (SiN:H) with 20% H", "note": "Some have doubts on their state or path.", "r²SCAN": 2.96, "r²SCAN+rVV10": 2.93, "HSE06": 2.97}, {"member": "hydrogenated amorphous silicon, with 10% H", "note": "Some have doubts on their state or path.", "r²SCAN": 2.09, "r²SCAN+rVV10": 2.09, "PBEsol": 1.78, "HSE06": 2.13, "DD-PBE0": 1.96}, {"member": "organosilicate glass (SiCOH) with CH₂ as a quarter of its bridges", "note": "Some have doubts on their state or path.", "PBEsol": 2.23, "HSE06": 2.34}, {"member": "phosphosilicate glass with one P to eight Si", "note": "Some have doubts on their state or path.", "r²SCAN": 2.97, "r²SCAN+rVV10": 2.93, "PBEsol": 2.59, "DD-PBE0": 3.21}, {"member": "silicon-rich hydrogenated amorphous silicon nitride (SiN:H) with 13% H", "note": "Some have doubts on their state or path.", "r²SCAN": 2.93, "r²SCAN+rVV10": 2.9, "PBEsol": 2.65, "HSE06": 2.98}]}]}